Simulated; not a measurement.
{"formula": "MgMoN2", "space_group": "P6_3/mmc", "property": "core-level binding energy in X-ray photoemission", "of": {"line": "N 1s"}, "method": {"name": "HSE06 without the valence electrons' spin–orbit coupling, with a core electron taken out of one atom in a supercell of 72 atoms, and the valence electrons relaxed (ΔSCF)", "program": "dft", "known_error": "In our tests without moments, this calculation in HSE06 missed 25 measured lines of B to Ti by 0.45 eV on average, mostly on the low side."}, "notes": ["The hole leaves the supercell charged. The DFT code adds 0.18 eV for its periodic images, with the electrons' permittivity of 6.3 to 13.6 that it gives in r²SCAN.", "Counted from the valence band's top, an energy tells as much of that top as of the atom's charge, and a spectrum that is counted from the Fermi level would lie higher.", "The energies are the calculation's own, with no measured line to set their scale. In the supercell, the DFT code's search for a lower state of the electrons was off. Satellites, vibrations and surfaces are left out."], "structure": {"cell": {"a": 2.909, "c": 10.527}, "sites": [["Mg", "2a", 0, 0, 0], ["Mo", "2c", "1/3", "2/3", 0.25], ["N", "4f", "1/3", "2/3", 0.6275]], "relaxed_in": "r²SCAN", "starting_structure": "a measured one from the Crystallography Open Database"}, "values": {"binding_energy_from_the_valence_band_top_eV": 396.52, "counted_from": "the valence band's top"}, "ground_state": {"method": "r²SCAN", "program": "dft", "energy_above_hull_meV_per_atom": 0, "magnetic_order": "none"}, "notes_on_the_results": {"notes": ["The same calculation in plain r²SCAN gives 397.19 eV. Part of that difference is the core's own, and alike in all of the element's crystals.", "The remaining notes are on the crystal's structure and ground state.", "At its size, the gap in r²SCAN is typically 20 to 40% too narrow, by our tests, and can be under half the real one."]}, "run_times": {"this_property": ["HSE06 single point (8 atoms, 162 k-points): 10 s on 16 vCPUs (AMD EPYC).", "r²SCAN DFPT permittivity and Born charges with their ground state (8 atoms, 576 k-points, 576-point k-mesh for the field's response in a reduced basis): 43 s on 16 vCPUs (AMD EPYC).", "pydefect, image-charge correction: 2 s on 4 vCPUs (AMD EPYC).", "HSE06 ΔSCF core-level binding energy from a ground state and a spin-polarised core-hole run (72 atoms, 18 k-points): 7.1 min on 32 vCPUs (AMD EPYC).", "r²SCAN single point (8 atoms, 162 k-points): 2 s on 4 vCPUs (AMD EPYC).", "r²SCAN ΔSCF core-level binding energy from a ground state and a spin-polarised core-hole run (72 atoms, 18 k-points): 53 s on 16 vCPUs (AMD EPYC).", "Together these used 4.3 vCPU-hours."]}}